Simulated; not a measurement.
{"material": "amorphous Sc₀.₈B₀.₂O₁.₅ on InGaAs₂", "family": "amorphous insulators on silicon, germanium and other cubic channels", "design": {"channel": "InGaAs2", "host": "Sc", "guest": "B", "share": 0.2, "nitrogen": 0}, "what": "one periodic stack of amorphous Sc₀.₈B₀.₂O₁.₅ and InGaAs₂(001), with two interfaces", "formula": "Ga24In24Sc48As40B12O102", "method": "A stack is periodic, with two abrupt interfaces on InGaAs₂(001), and has no native oxide, interlayer, hydrogen or fixed charge. Both of the channel's faces end in Ga and In. The insulator has just enough extra anions to take the electrons of the faces' cut bonds. The channel is an unstrained, ordered cell of eight atoms, and not a random alloy. The insulator was melted and quenched between the faces by the learned potential PET-MAD, with every mass set to 25 u, under restraints that keep the channel whole, its back bonds free of anions, the anions apart and the film unpolarised. Then r²SCAN relaxed it for up to about eight steps at one k-point, with the channel's inner planes held, and lined up the two sides by the potentials at their atoms. The insulator's edges are medians over 6 cells of the glass alone, which PET-MAD quenched and r²SCAN relaxed. They are from PBE0 with 1/ε∞ of exact exchange, in one snapshot of PET-MAD's zero-point and 300 K vibrations. The channel's edges are HSE06's at r²SCAN's lattice, with the valence edge raised as spin–orbit coupling raises r²SCAN's. The code is our DFT code, but for the channel's lattice and spin–orbit shift and the glass's ε∞, which are VASP's.", "check_against_measurements": {"summary": "This method failed its check, against internal photoemission from one group on 12 channels and photoemission from seven groups on silicon. Between channels, a change in the insulator's conduction edge over the channel's valence edge was 0.68 eV off (root mean square), where 0.5 was allowed and predicting no change gives 0.70. A change of insulator was 0.69 eV off for electrons, against 0.64, and 0.87 for holes, against 0.92. Without silica, both were about twice as far off as predicting no change. Against internal photoemission, the conduction edges of insulators other than silica lay 0.5 eV too low on silicon, on average, and 0.5 eV too high on germanium. Barriers for holes were 0.7 eV too high on average, and Al₂O₃'s and HfO₂'s on silicon 0.9 to 2.3 eV too high. Nine of the alloy channels weren't compared, SiGe among them. The channel's gap, which the barrier for electrons subtracts, is unchecked, as are the density, the permittivity and the bonds.", "properties": {}}, "caveats": ["The potential feels no long-range field, and it sets where the ions near the interface end up, and so the interface's dipole. Melting eight pairs again in r²SCAN moved their mean barriers by up to 0.7 eV, and the standard errors leave that out.", "A stack has a gap if r²SCAN gives it over 0.3 eV at its one k-point. The others are averaged in, and the mean is unsound if they are the majority.", "By our own rule, a cell is partly crystallised if its cations' strongest Bragg peak is over half a perfect crystal's. Glassy ones have 0.15 to 0.4 of it, and some lie between.", "The hybrid's gaps of these glasses can miss those of real films by about 2 eV either way. Silica's is 9.9 eV against a measured 8.9 (Afanas'ev and Stesmans, 2000)."], "this_stack": {"electron_barrier_ev": 3.161, "hole_barrier_ev": 2.749, "r2scan_gap_at_one_k_point_ev": 1.553}, "mean_of_all_stacks": {"electron_barrier_ev": 3.041, "hole_barrier_ev": 2.868, "percent_with_a_gap": 100.0}, "partly_crystallised": false, "strongest_bragg_peak_of_the_cations": 0.218, "mean_atom_of_the_channel_faces": {"bonds_to_insulator_anions": 2.062, "bonds_to_insulator_cations": 0.312, "bonds_along_the_face": 0.0, "share_with_under_four_bonds": 0.062}, "largest_force_left_ev_angstrom": 0.3, "quench_ps": 13.8, "structure_from_learned_potential": {"lattice_angstrom": [[11.782, 0.0, 0.0], [0.0, 11.782, 0.0], [0.0, 0.0, 31.503]], "sites_fractional": [["Ga", 0.9842, 0.9907, 0.4652], ["In", 0.2656, 0.28, 0.4728], ["Ga", 0.9807, 0.5087, 0.4671], ["In", 0.2806, 0.773, 0.4711], ["Ga", 0.4861, 0.0002, 0.4654], ["In", 0.7806, 0.2745, 0.4706], ["Ga", 0.4819, 0.4775, 0.4676], ["In", 0.7553, 0.7549, 0.4744], ["As", 0.1109, 0.3796, 0.4238], ["As", 0.3796, 0.1365, 0.4211], ["As", 0.12, 0.873, 0.4239], ["As", 0.3841, 0.6239, 0.4229], ["As", 0.6124, 0.3614, 0.4232], ["As", 0.8854, 0.1303, 0.421], ["As", 0.6128, 0.872, 0.4255], ["As", 0.8704, 0.6297, 0.4199], ["Ga", 0.0048, 0.2531, 0.3743], ["In", 0.2488, 0.0014, 0.3754], ["Ga", 0.0001, 0.7507, 0.3757], ["In", 0.2462, 0.5007, 0.3752], ["Ga", 0.5001, 0.2464, 0.3733], ["In", 0.7472, 0.9988, 0.3757], ["Ga", 0.5002, 0.7471, 0.3753], ["In", 0.7418, 0.4947, 0.3751], ["As", 0.1151, 0.125, 0.3272], ["As", 0.385, 0.375, 0.3272], ["As", 0.1151, 0.625, 0.3272], ["As", 0.385, 0.875, 0.3272], ["As", 0.6151, 0.125, 0.3272], ["As", 0.885, 0.375, 0.3272], ["As", 0.6151, 0.625, 0.3272], ["As", 0.885, 0.875, 0.3272], ["Ga", 0.0, 0.0, 0.2805], ["In", 0.25, 0.25, 0.2805], ["Ga", 0.0, 0.5, 0.2805], ["In", 0.25, 0.75, 0.2805], ["Ga", 0.5, 0.0, 0.2805], ["In", 0.75, 0.25, 0.2805], ["Ga", 0.5, 0.5, 0.2805], ["In", 0.75, 0.75, 0.2805], ["As", 0.1151, 0.375, 0.2337], ["As", 0.385, 0.125, 0.2337], ["As", 0.1151, 0.875, 0.2337], ["As", 0.385, 0.625, 0.2337], ["As", 0.6151, 0.375, 0.2337], ["As", 0.885, 0.125, 0.2337], ["As", 0.6151, 0.875, 0.2337], ["As", 0.885, 0.625, 0.2337], ["Ga", 0.0, 0.25, 0.187], ["In", 0.25, 0.0, 0.187], ["Ga", 0.0, 0.75, 0.187], ["In", 0.25, 0.5, 0.187], ["Ga", 0.5, 0.25, 0.187], ["In", 0.75, 0.0, 0.187], ["Ga", 0.5, 0.75, 0.187], ["In", 0.75, 0.5, 0.187], ["As", 0.1151, 0.125, 0.1402], ["As", 0.385, 0.375, 0.1402], ["As", 0.1151, 0.625, 0.1402], ["As", 0.385, 0.875, 0.1402], ["As", 0.6151, 0.125, 0.1402], ["As", 0.885, 0.375, 0.1402], ["As", 0.6151, 0.625, 0.1402], ["As", 0.885, 0.875, 0.1402], ["Ga", 0.002, 0.9976, 0.0931], ["In", 0.2546, 0.2479, 0.0914], ["Ga", 0.9954, 0.5048, 0.0937], ["In", 0.2471, 0.7529, 0.0929], ["Ga", 0.4995, 0.0027, 0.0913], ["In", 0.7449, 0.2554, 0.0911], ["Ga", 0.5023, 0.4952, 0.0937], ["In", 0.7464, 0.755, 0.0928], ["As", 0.1113, 0.3775, 0.0465], ["As", 0.3898, 0.1274, 0.0408], ["As", 0.1159, 0.8744, 0.0425], ["As", 0.3874, 0.6215, 0.0486], ["As", 0.6119, 0.3821, 0.0411], ["As", 0.8832, 0.122, 0.0488], ["As", 0.617, 0.8823, 0.0436], ["As", 0.8794, 0.6281, 0.0462], ["Ga", 0.0156, 0.2272, 0.005], ["In", 0.2436, 0.0098, 0.9959], ["Ga", 0.9686, 0.7716, 0.9993], ["In", 0.2347, 0.5188, 0.0037], ["Ga", 0.5143, 0.2461, 0.991], ["In", 0.7545, 0.0085, 0.9958], ["Ga", 0.5158, 0.735, 0.0033], ["In", 0.7386, 0.5211, 0.9952], ["O", 0.9954, 0.9796, 0.6648], ["O", 0.6551, 0.2811, 0.754], ["O", 0.4328, 0.1273, 0.5958], ["Sc", 0.6113, 0.1547, 0.5642], ["O", 0.539, 0.0554, 0.5183], ["O", 0.1911, 0.5728, 0.9447], ["O", 0.4485, 0.1083, 0.7352], ["Sc", 0.7633, 0.6428, 0.5961], ["O", 0.5898, 0.4792, 0.7016], ["Sc", 0.9103, 0.3597, 0.9052], ["O", 0.2197, 0.6193, 0.6203], ["O", 0.8724, 0.975, 0.5802], ["O", 0.7906, 0.5261, 0.7011], ["Sc", 0.8137, 0.3992, 0.5589], ["Sc", 0.1267, 0.0302, 0.776], ["Sc", 0.9876, 0.562, 0.7011], ["O", 0.2678, 0.6084, 0.8069], ["O", 0.5641, 0.4067, 0.8378], ["Sc", 0.9131, 0.1954, 0.8178], ["O", 0.6556, 0.0567, 0.6098], ["O", 0.1043, 0.6974, 0.7015], ["Sc", 0.6267, 0.1073, 0.7552], ["Sc", 0.3759, 0.1285, 0.9026], ["Sc", 0.3813, 0.251, 0.7086], ["Sc", 0.2628, 0.4618, 0.6475], ["Sc", 0.4853, 0.6339, 0.7032], ["O", 0.4306, 0.7605, 0.9567], ["Sc", 0.891, 0.9285, 0.9104], ["Sc", 0.2714, 0.5937, 0.8704], ["O", 0.7706, 0.2184, 0.5363], ["O", 0.7808, 0.7842, 0.7893], ["O", 0.8898, 0.0485, 0.8536], ["O", 0.4537, 0.5729, 0.7653], ["O", 0.1796, 0.9784, 0.7152], ["Sc", 0.7192, 0.7673, 0.8486], ["O", 0.5391, 0.3117, 0.5682], ["O", 0.5149, 0.6423, 0.5551], ["Sc", 0.4349, 0.3886, 0.8806], ["Sc", 0.9294, 0.1235, 0.6991], ["Sc", 0.9112, 0.1333, 0.5666], ["O", 0.3212, 0.8245, 0.8393], ["O", 0.9405, 0.602, 0.7633], ["B", 0.0678, 0.3633, 0.5484], ["Sc", 0.0453, 0.5815, 0.6012], ["O", 0.5422, 0.0725, 0.8987], ["O", 0.784, 0.0662, 0.7911], ["Sc", 0.0724, 0.1439, 0.9186], ["O", 0.0704, 0.1377, 0.5998], ["Sc", 0.3702, 0.3225, 0.5648], ["Sc", 0.5547, 0.4246, 0.7724], ["O", 0.7882, 0.0495, 0.9326], ["Sc", 0.0418, 0.8577, 0.7065], ["O", 0.2354, 0.8744, 0.6443], ["Sc", 0.1138, 0.2902, 0.7406], ["O", 0.3661, 0.7868, 0.7255], ["Sc", 0.3919, 0.0061, 0.5486], ["O", 0.6634, 0.5686, 0.6428], ["O", 0.163, 0.7239, 0.8995], ["O", 0.9208, 0.6648, 0.6467], ["Sc", 0.8113, 0.9165, 0.7493], ["O", 0.4595, 0.2815, 0.9357], ["O", 0.6303, 0.9258, 0.743], ["Sc", 0.1504, 0.0471, 0.6496], ["Sc", 0.3491, 0.9625, 0.7183], ["O", 0.2928, 0.9884, 0.9333], ["Sc", 0.5371, 0.9548, 0.8526], ["O", 0.7373, 0.3314, 0.6207], ["Sc", 0.2611, 0.7125, 0.6753], ["O", 0.4297, 0.5662, 0.8893], ["Sc", 0.1972, 0.8963, 0.8928], ["B", 0.2937, 0.9378, 0.8249], ["B", 0.5893, 0.5692, 0.5379], ["O", 0.0704, 0.4658, 0.6511], ["O", 0.5385, 0.8114, 0.7956], ["O", 0.2301, 0.9932, 0.5844], ["O", 0.9427, 0.4998, 0.8636], ["O", 0.6654, 0.5098, 0.5648], ["O", 0.8653, 0.7839, 0.7043], ["O", 0.9727, 0.3172, 0.5713], ["O", 0.2648, 0.4275, 0.8706], ["O", 0.0548, 0.9712, 0.9133], ["O", 0.2336, 0.3157, 0.6103], ["Sc", 0.392, 0.1373, 0.7993], ["O", 0.0217, 0.0607, 0.5167], ["Sc", 0.5687, 0.4149, 0.6166], ["O", 0.8831, 0.5341, 0.5829], ["O", 0.7643, 0.2975, 0.8837], ["O", 0.4073, 0.3418, 0.7625], ["O", 0.622, 0.6407, 0.9727], ["O", 0.0178, 0.6843, 0.951], ["O", 0.8731, 0.8714, 0.9738], ["Sc", 0.5296, 0.6803, 0.9178], ["O", 0.7757, 0.7366, 0.5409], ["O", 0.3124, 0.1645, 0.5268], ["O", 0.2159, 0.1923, 0.8978], ["B", 0.8006, 0.2613, 0.6463], ["O", 0.717, 0.9483, 0.8491], ["O", 0.8593, 0.1673, 0.6302], ["O", 0.8234, 0.2763, 0.6885], ["O", 0.1484, 0.4021, 0.7912], ["O", 0.6447, 0.1678, 0.9785], ["O", 0.9839, 0.9344, 0.7569], ["O", 0.8875, 0.8808, 0.4873], ["O", 0.2166, 0.1821, 0.7838], ["O", 0.4623, 0.2613, 0.6521], ["O", 0.0216, 0.2549, 0.8624], ["Sc", 0.797, 0.3751, 0.7419], ["O", 0.6167, 0.7253, 0.7315], ["Sc", 0.7766, 0.6487, 0.7538], ["O", 0.723, 0.6001, 0.8712], ["O", 0.1716, 0.9611, 0.833], ["Sc", 0.9105, 0.8388, 0.5473], ["Sc", 0.299, 0.4833, 0.7597], ["Sc", 0.7815, 0.9876, 0.6362], ["B", 0.1133, 0.6763, 0.5248], ["Sc", 0.2028, 0.2876, 0.8439], ["O", 0.083, 0.1956, 0.6813], ["O", 0.8603, 0.7787, 0.8839], ["Sc", 0.1567, 0.1221, 0.5468], ["O", 0.8742, 0.4161, 0.4964], ["O", 0.3655, 0.8496, 0.5838], ["O", 0.0405, 0.72, 0.5567], ["O", 0.3807, 0.3948, 0.5024], ["O", 0.3158, 0.967, 0.7805], ["Sc", 0.9913, 0.4725, 0.7988], ["O", 0.4046, 0.4683, 0.6058], ["O", 0.9826, 0.4047, 0.7336], ["Sc", 0.6744, 0.1635, 0.9162], ["O", 0.3644, 0.0185, 0.85], ["O", 0.783, 0.8035, 0.6338], ["Sc", 0.7266, 0.4437, 0.8434], ["B", 0.6849, 0.5239, 0.6816], ["O", 0.9962, 0.1643, 0.7623], ["O", 0.2439, 0.3532, 0.7051], ["O", 0.3681, 0.9185, 0.4926], ["O", 0.3314, 0.108, 0.663], ["O", 0.425, 0.6937, 0.648], ["B", 0.1233, 0.6632, 0.9338], ["O", 0.5774, 0.803, 0.8807], ["O", 0.0709, 0.6213, 0.4902], ["B", 0.7942, 0.0181, 0.8315], ["O", 0.7128, 0.5067, 0.7814], ["B", 0.2768, 0.8979, 0.6044], ["O", 0.3149, 0.5589, 0.7005], ["B", 0.8553, 0.7532, 0.6619], ["Sc", 0.075, 0.297, 0.6295], ["Sc", 0.3814, 0.7304, 0.7884], ["O", 0.1239, 0.1335, 0.9816], ["B", 0.5951, 0.8216, 0.7573], ["O", 0.9685, 0.2624, 0.9506], ["B", 0.4104, 0.1623, 0.6361], ["O", 0.5525, 0.0857, 0.8087], ["O", 0.7864, 0.0341, 0.7013], ["Sc", 0.3763, 0.6649, 0.5894], ["O", 0.3801, 0.2453, 0.8495], ["O", 0.5988, 0.5502, 0.4952], ["Sc", 0.8772, 0.6172, 0.9023], ["O", 0.8597, 0.3527, 0.8027], ["O", 0.2277, 0.7017, 0.5283], ["O", 0.127, 0.2875, 0.5237], ["O", 0.8398, 0.4879, 0.9425], ["O", 0.1015, 0.4689, 0.5575]]}, "structure_after_r2scan": {"lattice_angstrom": [[11.782, 0.0, 0.0], [0.0, 11.782, 0.0], [0.0, 0.0, 31.503]], "sites_fractional": [["Ga", 0.9823, 0.9925, 0.4665], ["In", 0.2652, 0.2699, 0.472], ["Ga", 0.9849, 0.5048, 0.4662], ["In", 0.2818, 0.7705, 0.4714], ["Ga", 0.489, 0.9942, 0.4675], ["In", 0.7847, 0.2742, 0.4706], ["Ga", 0.4732, 0.4738, 0.4659], ["In", 0.7597, 0.758, 0.4723], ["As", 0.1102, 0.3719, 0.4236], ["As", 0.3836, 0.1312, 0.4223], ["As", 0.1197, 0.8733, 0.4253], ["As", 0.3818, 0.6233, 0.4213], ["As", 0.6134, 0.3613, 0.4244], ["As", 0.884, 0.129, 0.4203], ["As", 0.6121, 0.869, 0.4249], ["As", 0.8744, 0.6288, 0.4195], ["Ga", 0.003, 0.2508, 0.3737], ["In", 0.2483, 0.0002, 0.376], ["Ga", 0.0016, 0.7512, 0.3759], ["In", 0.2433, 0.4982, 0.3755], ["Ga", 0.5004, 0.2471, 0.3739], ["In", 0.7456, 0.9975, 0.3757], ["Ga", 0.4989, 0.7454, 0.3747], ["In", 0.742, 0.4953, 0.3756], ["As", 0.1151, 0.125, 0.3272], ["As", 0.385, 0.375, 0.3272], ["As", 0.1151, 0.625, 0.3272], ["As", 0.385, 0.875, 0.3272], ["As", 0.6151, 0.125, 0.3272], ["As", 0.885, 0.375, 0.3272], ["As", 0.6151, 0.625, 0.3272], ["As", 0.885, 0.875, 0.3272], ["Ga", 0.0, 0.0, 0.2805], ["In", 0.25, 0.25, 0.2805], ["Ga", 0.0, 0.5, 0.2805], ["In", 0.25, 0.75, 0.2805], ["Ga", 0.5, 0.0, 0.2805], ["In", 0.75, 0.25, 0.2805], ["Ga", 0.5, 0.5, 0.2805], ["In", 0.75, 0.75, 0.2805], ["As", 0.1151, 0.375, 0.2337], ["As", 0.385, 0.125, 0.2337], ["As", 0.1151, 0.875, 0.2337], ["As", 0.385, 0.625, 0.2337], ["As", 0.6151, 0.375, 0.2337], ["As", 0.885, 0.125, 0.2337], ["As", 0.6151, 0.875, 0.2337], ["As", 0.885, 0.625, 0.2337], ["Ga", 0.0, 0.25, 0.187], ["In", 0.25, 0.0, 0.187], ["Ga", 0.0, 0.75, 0.187], ["In", 0.25, 0.5, 0.187], ["Ga", 0.5, 0.25, 0.187], ["In", 0.75, 0.0, 0.187], ["Ga", 0.5, 0.75, 0.187], ["In", 0.75, 0.5, 0.187], ["As", 0.1151, 0.125, 0.1402], ["As", 0.385, 0.375, 0.1402], ["As", 0.1151, 0.625, 0.1402], ["As", 0.385, 0.875, 0.1402], ["As", 0.6151, 0.125, 0.1402], ["As", 0.885, 0.375, 0.1402], ["As", 0.6151, 0.625, 0.1402], ["As", 0.885, 0.875, 0.1402], ["Ga", 0.0022, 0.9965, 0.093], ["In", 0.2543, 0.248, 0.0915], ["Ga", 0.9967, 0.5036, 0.0939], ["In", 0.2476, 0.7517, 0.0928], ["Ga", 0.5001, 0.0013, 0.0913], ["In", 0.7452, 0.2541, 0.0914], ["Ga", 0.5022, 0.4951, 0.0937], ["In", 0.7468, 0.7542, 0.0925], ["As", 0.1109, 0.3769, 0.0464], ["As", 0.3896, 0.1259, 0.0415], ["As", 0.1138, 0.871, 0.0424], ["As", 0.3879, 0.6208, 0.0486], ["As", 0.6111, 0.3794, 0.0416], ["As", 0.8821, 0.1199, 0.0492], ["As", 0.6163, 0.8807, 0.0432], ["As", 0.8815, 0.626, 0.0466], ["Ga", 0.0146, 0.2259, 0.0058], ["In", 0.2414, 0.0081, 0.9972], ["Ga", 0.9668, 0.7689, 0.999], ["In", 0.2355, 0.5174, 0.0036], ["Ga", 0.5145, 0.2411, 0.9915], ["In", 0.7549, 0.0065, 0.9957], ["Ga", 0.5165, 0.7316, 0.0026], ["In", 0.7402, 0.5178, 0.9967], ["O", 0.9924, 0.9702, 0.6649], ["O", 0.6534, 0.2722, 0.7575], ["O", 0.4739, 0.0811, 0.6042], ["Sc", 0.6211, 0.1448, 0.5644], ["O", 0.5462, 0.0445, 0.5199], ["O", 0.1883, 0.5719, 0.9446], ["O", 0.4472, 0.1018, 0.7358], ["Sc", 0.7322, 0.6352, 0.5912], ["O", 0.5924, 0.4676, 0.7038], ["Sc", 0.9072, 0.3551, 0.9061], ["O", 0.2228, 0.6104, 0.6218], ["O", 0.9114, 0.95, 0.5831], ["O", 0.7906, 0.5179, 0.6999], ["Sc", 0.8213, 0.394, 0.5589], ["Sc", 0.126, 0.0205, 0.7758], ["Sc", 0.9962, 0.5515, 0.7027], ["O", 0.2718, 0.5989, 0.8088], ["O", 0.563, 0.4002, 0.8391], ["Sc", 0.9107, 0.1879, 0.8184], ["O", 0.73, 0.0608, 0.5998], ["O", 0.1125, 0.6871, 0.7075], ["Sc", 0.6223, 0.0993, 0.7569], ["Sc", 0.3732, 0.1238, 0.9039], ["Sc", 0.3812, 0.2412, 0.7072], ["Sc", 0.2576, 0.4514, 0.6478], ["Sc", 0.4876, 0.6202, 0.7046], ["O", 0.4325, 0.7525, 0.9557], ["Sc", 0.8892, 0.9226, 0.9102], ["Sc", 0.2711, 0.5874, 0.8727], ["O", 0.7718, 0.2175, 0.5349], ["O", 0.7804, 0.7751, 0.7881], ["O", 0.885, 0.0396, 0.8532], ["O", 0.4543, 0.5624, 0.7661], ["O", 0.1802, 0.967, 0.7152], ["Sc", 0.7124, 0.7615, 0.8472], ["O", 0.523, 0.2893, 0.5689], ["O", 0.5517, 0.6414, 0.5681], ["Sc", 0.4328, 0.3821, 0.8819], ["Sc", 0.9286, 0.1205, 0.6998], ["Sc", 0.8998, 0.1184, 0.5701], ["O", 0.3252, 0.8207, 0.8391], ["O", 0.9386, 0.5906, 0.7632], ["B", 0.075, 0.3565, 0.5482], ["Sc", 0.0409, 0.5724, 0.6015], ["O", 0.539, 0.0661, 0.8995], ["O", 0.7819, 0.0575, 0.7902], ["Sc", 0.0687, 0.1399, 0.9199], ["O", 0.0741, 0.1249, 0.601], ["Sc", 0.3556, 0.3227, 0.5624], ["Sc", 0.5536, 0.4135, 0.7742], ["O", 0.7879, 0.0463, 0.9322], ["Sc", 0.043, 0.846, 0.7069], ["O", 0.2314, 0.861, 0.6444], ["Sc", 0.1143, 0.2808, 0.7417], ["O", 0.3674, 0.7782, 0.7269], ["Sc", 0.399, 0.9965, 0.5519], ["O", 0.659, 0.5447, 0.6412], ["O", 0.1617, 0.7227, 0.8993], ["O", 0.9481, 0.6584, 0.651], ["Sc", 0.8111, 0.9081, 0.7485], ["O", 0.4586, 0.2751, 0.9363], ["O", 0.629, 0.9177, 0.7432], ["Sc", 0.1517, 0.0355, 0.6497], ["Sc", 0.3509, 0.9531, 0.7196], ["O", 0.2914, 0.9856, 0.9349], ["Sc", 0.5306, 0.9482, 0.854], ["O", 0.7339, 0.3161, 0.6201], ["Sc", 0.2628, 0.7018, 0.677], ["O", 0.4291, 0.5578, 0.8911], ["Sc", 0.197, 0.8945, 0.8934], ["B", 0.2926, 0.9322, 0.825], ["B", 0.5867, 0.5593, 0.5401], ["O", 0.0716, 0.4537, 0.651], ["O", 0.5418, 0.7989, 0.7955], ["O", 0.2358, 0.9835, 0.5856], ["O", 0.9326, 0.4946, 0.8632], ["O", 0.662, 0.4804, 0.5581], ["O", 0.8638, 0.7752, 0.7029], ["O", 0.9795, 0.3071, 0.5687], ["O", 0.2615, 0.4216, 0.8727], ["O", 0.0534, 0.9672, 0.9134], ["O", 0.2311, 0.308, 0.611], ["Sc", 0.3882, 0.1348, 0.7998], ["O", 0.0178, 0.0692, 0.5163], ["Sc", 0.5644, 0.3912, 0.6155], ["O", 0.8714, 0.535, 0.5857], ["O", 0.7616, 0.2924, 0.8846], ["O", 0.4064, 0.3296, 0.7629], ["O", 0.6253, 0.638, 0.9738], ["O", 0.0148, 0.6834, 0.9503], ["O", 0.8704, 0.8682, 0.9741], ["Sc", 0.5345, 0.6706, 0.9177], ["O", 0.7755, 0.7276, 0.5378], ["O", 0.3206, 0.1534, 0.5333], ["O", 0.2126, 0.1868, 0.8989], ["B", 0.8035, 0.2591, 0.6477], ["O", 0.7105, 0.9418, 0.8478], ["O", 0.8923, 0.1901, 0.6333], ["O", 0.8055, 0.2632, 0.6911], ["O", 0.1476, 0.3957, 0.7919], ["O", 0.6441, 0.163, 0.979], ["O", 0.9838, 0.9248, 0.7565], ["O", 0.8924, 0.8773, 0.4884], ["O", 0.2128, 0.1744, 0.7849], ["O", 0.4711, 0.2434, 0.6519], ["O", 0.0177, 0.2489, 0.8633], ["Sc", 0.7928, 0.3679, 0.7426], ["O", 0.6171, 0.717, 0.7308], ["Sc", 0.7757, 0.6392, 0.7526], ["O", 0.7149, 0.5957, 0.8726], ["O", 0.1696, 0.9516, 0.8325], ["Sc", 0.9183, 0.8169, 0.5467], ["Sc", 0.2997, 0.4739, 0.7608], ["Sc", 0.8146, 0.956, 0.6369], ["B", 0.124, 0.661, 0.5233], ["Sc", 0.1997, 0.2825, 0.8455], ["O", 0.0881, 0.1827, 0.6833], ["O", 0.8527, 0.7744, 0.8837], ["Sc", 0.1575, 0.1129, 0.5481], ["O", 0.8772, 0.4159, 0.4959], ["O", 0.3652, 0.8345, 0.5852], ["O", 0.0484, 0.7018, 0.5548], ["O", 0.3732, 0.3908, 0.5002], ["O", 0.3153, 0.9629, 0.7808], ["Sc", 0.9889, 0.4634, 0.7996], ["O", 0.404, 0.4609, 0.6047], ["O", 0.9815, 0.3925, 0.7339], ["Sc", 0.6717, 0.1586, 0.9163], ["O", 0.3584, 0.0152, 0.851], ["O", 0.7923, 0.7752, 0.6309], ["Sc", 0.7257, 0.4386, 0.8443], ["B", 0.6845, 0.509, 0.6809], ["O", 0.9941, 0.1561, 0.7629], ["O", 0.2444, 0.3444, 0.7059], ["O", 0.372, 0.9125, 0.4944], ["O", 0.3385, 0.0933, 0.6629], ["O", 0.4287, 0.6852, 0.6499], ["B", 0.1205, 0.6623, 0.9334], ["O", 0.5732, 0.7967, 0.8807], ["O", 0.0831, 0.6126, 0.4871], ["B", 0.7898, 0.01, 0.8308], ["O", 0.7119, 0.4992, 0.782], ["B", 0.2768, 0.8849, 0.6051], ["O", 0.3184, 0.5475, 0.7011], ["B", 0.8654, 0.7338, 0.6614], ["Sc", 0.0671, 0.2813, 0.6303], ["Sc", 0.3826, 0.7214, 0.7896], ["O", 0.122, 0.1313, 0.9828], ["B", 0.5962, 0.812, 0.757], ["O", 0.9661, 0.2596, 0.9517], ["B", 0.4286, 0.1368, 0.638], ["O", 0.5473, 0.0789, 0.8098], ["O", 0.7928, 0.0194, 0.6984], ["Sc", 0.3849, 0.6535, 0.5927], ["O", 0.3765, 0.2409, 0.8504], ["O", 0.5627, 0.564, 0.4985], ["Sc", 0.871, 0.6138, 0.9025], ["O", 0.8577, 0.3442, 0.8031], ["O", 0.2373, 0.6888, 0.5275], ["O", 0.147, 0.2842, 0.5265], ["O", 0.8376, 0.4848, 0.9431], ["O", 0.0978, 0.466, 0.5557]]}, "definitions": "The barrier for holes is the channel's valence edge less the insulator's, and that for electrons is the insulator's conduction edge less the channel's. By our own rule, the glass's valence edge passes over one filled level for every 20 anions, which in oxides usually puts it 0.2 to 0.7 eV under the highest, and with nitrogen can put it further. Its conduction edge passes over up to as many empty levels that are spread over fewer than ten atoms.", "run_times": ["r²SCAN and HSE06 on the channel's crystal in our DFT code (8 atoms): 279 s on 16 vCPUs (AMD EPYC).", "melt, quench and vibrations of the glass with PET-MAD, 6 runs (110 atoms): 2,205 to 3,128 s each on 4 vCPUs (AMD EPYC).", "r²SCAN relaxation of the glass in our DFT code, 6 runs (110 atoms): 104 to 653 s each on 16 vCPUs (AMD EPYC, Intel Xeon).", "levels of the glass in our DFT code, once with HSE06 and twice with dielectric-dependent PBE0, 6 runs (110 atoms): 317 to 787 s each on 16 vCPUs (AMD EPYC, Intel Xeon).", "melt and quench of the insulator on the channel with PET-MAD, 10 runs (250 atoms): 962 to 1,588 s each on 16 vCPUs (AMD EPYC).", "r²SCAN relaxation of the stack in our DFT code, 10 runs (250 atoms): 298 to 960 s each on 16 vCPUs (AMD EPYC, Intel Xeon)."]}